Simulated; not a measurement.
{"material": "amorphous SiO₂/largely crystalline HfO₂ with an oxide layer of 50% Mg and 50% Rb", "family": "dipole layers between amorphous silica and largely crystalline hafnia", "design": {"dopant": "Rb", "codopant": "Mg", "share": 50}, "added_cations_1e14_per_cm2": {"Mg": 3.63, "Rb": 3.63}, "method": "Learned potentials made this structure. NEP89 quenched the two films, and PET-MAD relaxed them, and then, with every mass set to 25 u, melted the middle of the stack at 5000 K, held it at 3200 K for 4.5 ps, cooled it to 1400 K in 9 ps and then to 100 K, and relaxed it. r²SCAN at 500 eV (PAW, Γ point, dipole correction) then relaxed it for up to 12 steps, towards 0.12 eV/Å. Atoms tagged 0 stayed where the potentials put them, and those tagged 2 moved as one body. The undoped stacks' and crystalline oxides' values were calculated beforehand in the DFT code, with the same PAW files. A threshold shift is the vacuum step of a blank, which is the same stack with a layer of HfO₂, less this stack's.", "check_against_measurements": "This method missed its check: for six elements, differences between mean shifts were 0.32 V off, where 0.25 was allowed and predicting no change gives 0.44. That supports a large change's direction, and not its size. The other quantities are unchecked. No measured shift was compared for Rb.", "limits": "There is no silicon channel, gate metal or fixed charge, and the layer was put at the interface by hand. The potentials have no explicit long-range electrostatics. PET-MAD's energies favour large dipoles more than r²SCAN's do, so it probably exaggerates differences between layers. The slab's free faces can set its gap. The melt's height is fixed by an assumed volume for each oxide, which the added thickness mostly repeats.", "note": "This is one small glass. Its step scatters from glass to glass by 0.6 to 1.2 V, depending on the layer, so only the mean of many is a prediction. A state's shares are as the DFT code divides it among the atoms, and another division would give other shares.", "zero_of_the_shifts": "The blank only adds HfO₂ to HfO₂, which should shift nothing, yet its vacuum step lies 0.26 ± 0.05 V from that of the stack with no layer, for an unknown cause. So the zero of these shifts is unsure by about that much, and those from the blank were mostly more negative than the measured ones.", "threshold_shift_of_all_cells_V": {"mean": -1.329, "standard_error": 0.092, "cells": 126, "mean_from_the_stack_with_no_layer": -1.071}, "r2SCAN": {"vacuum_step_hafnia_less_silica_eV": 0.66, "slab_gap_eV": 3.623, "highest_filled_state_shares": {"Si": 0.0, "O": 0.96, "Hf": 0.04, "Rb": 0.0, "Mg": 0.0}, "lowest_empty_state_shares": {"Si": 0.25, "O": 0.71, "Hf": 0.0, "Rb": 0.02, "Mg": 0.01}, "threshold_shift_V": -2.056, "largest_force_left_eV_per_angstrom": 0.1, "dopants": {"Mg": {"effective_coordination_number": 3.89, "oxygen_bond_angstrom": 1.948, "share_of_its_oxygens_on_Si": 0.44, "share_of_its_oxygens_on_Hf": 0.56}, "Rb": {"effective_coordination_number": 6.28, "oxygen_bond_angstrom": 2.933, "share_of_its_oxygens_on_Si": 0.62, "share_of_its_oxygens_on_Hf": 0.38}}, "Si_O_Si_bridges": 45, "oxygens_on_one_Si": 6, "O_O_bonds": 0}, "structure_from_the_learned_potentials": {"cell_angstrom": [10.5, 10.5, 29.0], "elements": "Si O O Si O O O O O O O O O O Si O O O O Si O Si O Si O O O Si O O Si O Si Si O O O O O Si O O Si Si Si Si Si O O O O O O Si Si O O O Si Si Si Si O O O O O O Si Si O O O O Hf O O Hf Hf O O Hf O O O O O Hf Hf O O Hf Hf O O Hf O O O O O Hf O O O Hf Hf Hf O O Hf O O O Hf O O O O O O O O Hf O Hf Hf Hf Hf O O O O O O O O Hf Hf Hf Hf O O O Rb O O Rb Mg Mg O Mg Rb Mg Rb O O O", "tags": "10011111001101001000000010101101100110010001010000011001001111001111100122122122222111111222112121112121222112121222112211221121211122121222111111111111111111", "positions_angstrom": [[5.642, 5.476, 10.085], [6.033, 1.217, 6.498], [3.886, 8.082, 8.814], [4.367, 4.656, 12.483], [2.271, 1.727, 13.015], [0.7, 6.868, 12.02], [0.049, 0.538, 9.661], [7.992, 2.943, 12.194], [4.447, 2.524, 8.225], [1.002, 2.716, 5.461], [4.508, 3.016, 12.331], [9.044, 5.295, 11.653], [8.086, 0.843, 8.184], [1.404, 8.003, 9.875], [3.244, 1.565, 8.754], [6.092, 9.52, 8.03], [3.306, 5.029, 13.641], [9.304, 9.105, 8.233], [6.905, 5.936, 6.227], [1.547, 9.244, 6.065], [5.449, 5.414, 8.477], [9.769, 4.477, 8.694], [0.288, 3.91, 7.594], [2.596, 6.413, 6.188], [7.902, 0.856, 13.815], [10.462, 9.365, 5.786], [8.571, 10.189, 10.616], [6.982, 0.121, 7.2], [5.716, 5.51, 12.961], [4.25, 5.16, 10.898], [2.14, 1.703, 6.076], [6.729, 4.323, 10.456], [6.305, 6.981, 12.418], [4.805, 9.402, 9.001], [7.857, 9.764, 6.132], [8.993, 3.445, 9.7], [5.226, 8.228, 12.797], [8.753, 5.523, 8.004], [1.642, 5.239, 5.59], [3.476, 1.747, 12.032], [5.622, 3.816, 6.325], [9.032, 7.354, 6.169], [8.516, 5.862, 6.44], [8.84, 1.993, 13.268], [4.952, 2.414, 6.674], [10.07, 0.136, 11.204], [9.152, 8.893, 6.598], [4.192, 6.049, 6.169], [2.104, 0.169, 5.524], [2.278, 7.878, 5.483], [9.487, 4.816, 5.579], [3.125, 1.784, 10.381], [0.387, 9.436, 11.892], [5.515, 5.344, 6.841], [2.284, 7.912, 8.565], [5.188, 9.436, 10.546], [2.138, 6.531, 7.743], [2.01, 1.713, 7.712], [9.126, 10.45, 9.076], [1.372, 8.217, 11.455], [0.185, 5.452, 11.316], [8.217, 4.05, 11.039], [3.814, 0.082, 8.592], [1.738, 9.137, 7.669], [0.174, 5.43, 9.682], [10.009, 1.362, 12.215], [6.28, 6.829, 10.77], [4.349, 0.364, 12.382], [4.356, 9.296, 11.951], [0.465, 4.179, 6.004], [3.65, 2.209, 5.726], [7.484, 7.405, 13.373], [7.264, 10.067, 23.472], [2.016, 3.056, 23.49], [9.459, 8.146, 19.506], [2.016, 10.061, 23.478], [4.46, 6.553, 23.539], [4.122, 9.434, 16.502], [5.888, 3.056, 21.998], [9.704, 3.06, 23.536], [7.264, 3.064, 23.466], [0.643, 10.062, 22.006], [9.705, 6.564, 23.53], [3.202, 3.1, 18.993], [5.96, 4.838, 18.044], [5.318, 10.022, 20.035], [5.258, 8.527, 17.968], [6.704, 2.763, 18.046], [6.768, 6.885, 18.134], [2.016, 6.564, 23.488], [4.46, 3.051, 23.534], [0.646, 3.063, 22.015], [4.27, 4.791, 19.163], [0.183, 8.255, 17.882], [10.029, 4.811, 21.72], [9.55, 1.47, 19.329], [2.052, 8.309, 21.526], [3.032, 6.421, 19.485], [7.822, 8.671, 18.593], [5.772, 9.966, 15.52], [7.3, 8.311, 21.521], [1.592, 6.554, 17.968], [10.027, 8.312, 21.714], [0.396, 4.969, 17.802], [2.055, 4.814, 21.533], [8.558, 8.312, 23.103], [3.308, 1.304, 23.111], [1.35, 9.971, 18.048], [5.481, 6.731, 19.862], [7.302, 4.819, 21.517], [4.083, 1.403, 19.579], [4.459, 10.054, 23.536], [2.784, 8.316, 17.836], [9.705, 10.062, 23.529], [8.555, 1.311, 23.1], [7.299, 1.312, 21.514], [0.176, 1.076, 17.799], [0.378, 6.593, 19.895], [10.028, 1.315, 21.716], [4.772, 1.305, 21.715], [1.502, 6.715, 15.828], [6.76, 2.724, 16.128], [4.778, 4.808, 21.723], [3.308, 8.303, 23.112], [5.564, 2.983, 19.888], [4.017, 8.299, 19.595], [8.556, 4.811, 23.103], [3.236, 6.123, 15.363], [5.89, 10.057, 22.004], [0.242, 3.021, 19.967], [7.775, 1.031, 18.536], [2.444, 10.494, 16.439], [2.052, 1.316, 21.526], [4.776, 8.305, 21.721], [4.219, 7.818, 15.305], [7.265, 6.563, 23.482], [8.464, 6.292, 19.08], [0.646, 6.562, 22.011], [5.894, 6.558, 22.009], [3.311, 4.805, 23.116], [9.81, 4.756, 19.39], [2.825, 10.275, 19.38], [3.338, 5.36, 17.195], [8.528, 3.376, 18.712], [6.349, 1.506, 10.543], [10.398, 10.032, 19.865], [1.032, 4.274, 11.883], [8.128, 4.917, 15.022], [6.619, 1.118, 15.179], [6.509, 10.096, 18.496], [5.121, 1.091, 17.91], [0.808, 2.84, 13.0], [9.819, 8.398, 14.794], [6.268, 8.161, 14.846], [1.71, 2.826, 16.441], [7.032, 7.073, 16.248], [2.864, 8.656, 11.908], [9.794, 2.861, 14.198]]}, "structure_after_r2SCAN": {"cell_angstrom": [10.5, 10.5, 29.0], "elements": "Si O O Si O O O O O O O O O O Si O O O O Si O Si O Si O O O Si O O Si O Si Si O O O O O Si O O Si Si Si Si Si O O O O O O Si Si O O O Si Si Si Si O O O O O O Si Si O O O O Hf O O Hf Hf O O Hf O O O O O Hf Hf O O Hf Hf O O Hf O O O O O Hf O O O Hf Hf Hf O O Hf O O O Hf O O O O O O O O Hf O Hf Hf Hf Hf O O O O O O O O Hf Hf Hf Hf O O O Rb O O Rb Mg Mg O Mg Rb Mg Rb O O O", "tags": "10011111001101001000000010101101100110010001010000011001001111001111100122122122222111111222112121112121222112121222112211221121211122121222111111111111111111", "positions_angstrom": [[5.582, 5.451, 10.088], [6.033, 1.217, 6.498], [3.886, 8.082, 8.814], [4.24, 4.656, 12.45], [2.121, 1.653, 12.937], [0.715, 6.802, 11.995], [-0.032, 0.543, 9.739], [7.986, 2.99, 12.158], [4.447, 2.524, 8.225], [1.002, 2.716, 5.461], [4.374, 3.01, 12.339], [8.936, 5.391, 11.533], [8.086, 0.843, 8.184], [1.366, 7.987, 9.848], [3.244, 1.565, 8.754], [6.092, 9.52, 8.03], [3.127, 5.067, 13.526], [9.304, 9.105, 8.233], [6.905, 5.936, 6.227], [1.547, 9.244, 6.065], [5.449, 5.414, 8.477], [9.769, 4.477, 8.694], [0.288, 3.91, 7.594], [2.596, 6.413, 6.188], [7.522, 0.915, 13.688], [10.462, 9.365, 5.786], [8.484, 10.107, 10.602], [6.982, 0.121, 7.2], [5.601, 5.475, 12.915], [4.164, 5.123, 10.845], [2.14, 1.703, 6.076], [6.663, 4.289, 10.438], [6.207, 6.947, 12.418], [4.805, 9.402, 9.001], [7.857, 9.764, 6.132], [8.953, 3.453, 9.668], [5.085, 8.179, 12.769], [8.753, 5.523, 8.004], [1.642, 5.239, 5.59], [3.366, 1.737, 12.018], [5.622, 3.816, 6.325], [9.032, 7.354, 6.169], [8.516, 5.862, 6.44], [8.626, 1.959, 13.289], [4.952, 2.414, 6.674], [9.953, 0.066, 11.251], [9.152, 8.893, 6.598], [4.192, 6.049, 6.169], [2.104, 0.169, 5.524], [2.278, 7.878, 5.483], [9.487, 4.816, 5.579], [3.074, 1.785, 10.36], [0.278, 9.345, 11.874], [5.515, 5.344, 6.841], [2.284, 7.912, 8.565], [5.159, 9.44, 10.553], [2.138, 6.531, 7.743], [2.01, 1.713, 7.712], [9.084, 10.43, 9.096], [1.317, 8.18, 11.43], [0.101, 5.421, 11.323], [8.167, 4.078, 10.995], [3.814, 0.082, 8.592], [1.738, 9.137, 7.669], [0.201, 5.386, 9.69], [9.819, 1.22, 12.328], [6.204, 6.808, 10.766], [4.272, 0.37, 12.367], [4.282, 9.301, 11.936], [0.465, 4.179, 6.004], [3.65, 2.209, 5.726], [7.337, 7.402, 13.4], [6.608, 9.946, 23.271], [1.36, 2.935, 23.288], [8.832, 8.023, 19.298], [1.36, 9.94, 23.276], [3.803, 6.432, 23.337], [3.575, 9.533, 16.409], [5.232, 2.935, 21.797], [9.047, 2.939, 23.334], [6.607, 2.943, 23.264], [-0.013, 9.941, 21.804], [9.049, 6.442, 23.328], [2.573, 2.985, 18.836], [5.356, 4.719, 17.95], [4.674, 9.918, 19.833], [4.631, 8.398, 17.795], [6.117, 2.724, 17.873], [6.114, 6.772, 17.995], [1.36, 6.442, 23.287], [3.803, 2.93, 23.332], [-0.011, 2.942, 21.813], [3.635, 4.687, 19.013], [-0.443, 8.126, 17.659], [9.372, 4.69, 21.519], [8.905, 1.35, 19.121], [1.396, 8.188, 21.325], [2.379, 6.315, 19.316], [7.213, 8.558, 18.363], [5.289, 9.921, 15.397], [6.644, 8.19, 21.32], [0.996, 6.465, 17.759], [9.371, 8.191, 21.513], [-0.222, 4.889, 17.58], [1.399, 4.693, 21.332], [7.902, 8.19, 22.902], [2.652, 1.183, 22.91], [0.703, 9.857, 17.847], [4.819, 6.607, 19.68], [6.646, 4.698, 21.316], [3.431, 1.258, 19.399], [3.803, 9.933, 23.335], [2.16, 8.241, 17.658], [9.049, 9.94, 23.328], [7.899, 1.19, 22.899], [6.643, 1.191, 21.313], [-0.501, 0.951, 17.577], [-0.248, 6.484, 19.683], [9.371, 1.194, 21.515], [4.116, 1.184, 21.513], [1.008, 6.582, 15.606], [6.121, 2.652, 15.956], [4.121, 4.686, 21.522], [2.652, 8.182, 22.91], [4.938, 2.797, 19.667], [3.362, 8.185, 19.412], [7.899, 4.69, 22.902], [2.814, 6.124, 15.254], [5.233, 9.936, 21.802], [-0.416, 2.9, 19.756], [7.094, 0.952, 18.379], [1.768, 10.381, 16.231], [1.396, 1.195, 21.325], [4.12, 8.184, 21.519], [3.648, 7.875, 15.162], [6.609, 6.442, 23.281], [7.837, 6.174, 18.902], [-0.01, 6.441, 21.81], [5.238, 6.436, 21.807], [2.655, 4.684, 22.915], [9.209, 4.657, 19.186], [2.146, 10.163, 19.213], [2.815, 5.299, 17.062], [7.944, 3.302, 18.412], [6.313, 1.478, 10.669], [9.75, 9.916, 19.649], [0.758, 4.166, 11.962], [7.942, 4.834, 15.216], [6.139, 1.057, 14.985], [5.889, 9.972, 18.303], [4.318, 0.792, 17.634], [0.625, 2.718, 13.08], [9.569, 8.441, 14.653], [5.74, 8.092, 14.818], [1.184, 2.753, 16.422], [6.29, 6.792, 16.097], [2.782, 8.702, 11.852], [9.586, 2.739, 14.28]]}, "run_times": ["melt and quench of 2 cells with the learned potential PET-MAD, 64 runs (158 atoms): 4,064 to 5,571 s each on 4 vCPUs (AMD EPYC).", "r²SCAN relaxation, 126 runs (158 atoms): 115 to 1,168 s each on 16 vCPUs (AMD EPYC, Intel Xeon).", "HSE06 single point, 4 runs (158 atoms): 514 to 966 s each on 16 vCPUs (AMD EPYC, Intel Xeon)."]}